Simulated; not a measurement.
{"formula": "ScIn(PO4)2", "space_group": "I-4m2", "property": "infrared spectrum", "method": {"name": "r²SCAN, from the harmonic vibrations at Γ and the Born charges", "program": "dft", "known_error": "In our tests of r²SCAN on 200 measured infrared and Raman lines of 41 crystals, half of the frequencies were within 1.6% and nine in ten within 7%, soft ones worst, but no intensity was compared with a measurement."}, "notes": ["By symmetry, the optical modes are 4A1 + 2B1, seen in Raman spectra alone; 7B2 + 9E, seen in both Raman and infrared spectra; and 2A2, seen in neither.", "Only a few kinds of bond are examined in naming a mode's motion, so it may also stretch others.", "The lines are at their harmonic, transverse frequencies. Stability away from Γ wasn't calculated. Intensities are areas, averaged over directions and for a mole of the formula as it's written. A relative one has the largest as 100, and is null where symmetry forbids the line. Brackets give the direction of the field that is absorbed. Only the main shares of the kinetic energy are given.", "The remaining notes are on the crystal's structure and ground state.", "The gap in r²SCAN is typically 20 to 30% too narrow, by our tests."], "values": {"infrared_active_lines": 16, "strongest_line_cm-1": 974, "its_intensity_km_per_mol": 4181, "total_intensity_km_per_mol": 10280, "highest_polar_longitudinal_frequency_cm-1": 1193, "lines": [{"frequency_cm-1": 119, "symmetry": "A2", "relative_intensity": null, "raman_active": false, "kinetic_energy": "O 100%", "motion": "turns PO₄ groups"}, {"frequency_cm-1": 170, "symmetry": "E (⊥ c)", "relative_intensity": 3, "raman_active": true, "kinetic_energy": "In 41%, O 34%, P 19%"}, {"frequency_cm-1": 174, "symmetry": "E (⊥ c)", "relative_intensity": 2, "raman_active": true, "kinetic_energy": "O 85%", "motion": "turns PO₄ groups"}, {"frequency_cm-1": 184, "symmetry": "B2 (∥ c)", "relative_intensity": 1, "raman_active": true, "kinetic_energy": "In 54%, Sc 25%"}, {"frequency_cm-1": 251, "symmetry": "A2", "relative_intensity": null, "raman_active": false, "kinetic_energy": "O 100%", "motion": "turns PO₄ groups"}, {"frequency_cm-1": 259, "symmetry": "E (⊥ c)", "relative_intensity": 25, "raman_active": true, "kinetic_energy": "Sc 46%, O 34%"}, {"frequency_cm-1": 296, "symmetry": "E (⊥ c)", "relative_intensity": 5, "raman_active": true, "kinetic_energy": "O 48%, Sc 31%", "motion": "stretches Sc–O"}, {"frequency_cm-1": 307, "symmetry": "B2 (∥ c)", "relative_intensity": 37, "raman_active": true, "kinetic_energy": "Sc 54%, O 37%", "motion": "stretches Sc–O"}, {"frequency_cm-1": 312, "symmetry": "B1", "relative_intensity": null, "raman_active": true, "kinetic_energy": "O 100%", "motion": "bends PO₄ groups"}, {"frequency_cm-1": 346, "symmetry": "B2 (∥ c)", "relative_intensity": 0, "raman_active": true, "kinetic_energy": "O 63%, P 28%", "motion": "shifts PO₄ groups"}, {"frequency_cm-1": 351, "symmetry": "E (⊥ c)", "relative_intensity": 2, "raman_active": true, "kinetic_energy": "O 94%", "motion": "turns PO₄ groups"}, {"frequency_cm-1": 418, "symmetry": "B1", "relative_intensity": null, "raman_active": true, "kinetic_energy": "O 100%", "motion": "bends PO₄ groups"}, {"frequency_cm-1": 478, "symmetry": "A1", "relative_intensity": null, "raman_active": true, "kinetic_energy": "O 100%", "motion": "bends PO₄ groups"}, {"frequency_cm-1": 496, "symmetry": "E (⊥ c)", "relative_intensity": 6, "raman_active": true, "kinetic_energy": "O 71%, P 28%", "motion": "bends PO₄ groups"}, {"frequency_cm-1": 554, "symmetry": "A1", "relative_intensity": null, "raman_active": true, "kinetic_energy": "O 100%", "motion": "bends PO₄ groups"}, {"frequency_cm-1": 575, "symmetry": "E (⊥ c)", "relative_intensity": 0, "raman_active": true, "kinetic_energy": "O 77%, P 21%", "motion": "bends PO₄ groups"}, {"frequency_cm-1": 634, "symmetry": "B2 (∥ c)", "relative_intensity": 8, "raman_active": true, "kinetic_energy": "O 63%, P 33%", "motion": "bends PO₄ groups"}, {"frequency_cm-1": 661, "symmetry": "B2 (∥ c)", "relative_intensity": 0, "raman_active": true, "kinetic_energy": "O 68%, P 31%", "motion": "bends PO₄ groups"}, {"frequency_cm-1": 974, "symmetry": "E (⊥ c)", "relative_intensity": 100, "raman_active": true, "kinetic_energy": "O 59%, P 41%", "motion": "stretches P–O antisymmetrically"}, {"frequency_cm-1": 984, "symmetry": "A1", "relative_intensity": null, "raman_active": true, "kinetic_energy": "O 100%", "motion": "stretches P–O symmetrically"}, {"frequency_cm-1": 1012, "symmetry": "A1", "relative_intensity": null, "raman_active": true, "kinetic_energy": "O 100%", "motion": "stretches P–O symmetrically"}, {"frequency_cm-1": 1030, "symmetry": "E (⊥ c)", "relative_intensity": 3, "raman_active": true, "kinetic_energy": "O 61%, P 39%", "motion": "stretches P–O antisymmetrically"}, {"frequency_cm-1": 1046, "symmetry": "B2 (∥ c)", "relative_intensity": 28, "raman_active": true, "kinetic_energy": "O 58%, P 41%", "motion": "stretches P–O antisymmetrically"}, {"frequency_cm-1": 1080, "symmetry": "B2 (∥ c)", "relative_intensity": 26, "raman_active": true, "kinetic_energy": "O 60%, P 40%", "motion": "stretches P–O antisymmetrically"}]}, "structure": {"cell": {"a": 6.642, "c": 5.847}, "sites": [["Sc", "2a", 0, 0, 0], ["In", "2c", 0, 0.5, 0.25], ["P", "2b", 0, 0, 0.5], ["P", "2d", 0, 0.5, 0.75], ["O", "8i", 0.177, 0, 0.6698], ["O", "8i", 0.319, 0, 0.0848]], "relaxed_in": "r²SCAN", "starting_structure": "a calculated one, made by putting other elements into a structure from the Materials Project or the Crystallography Open Database and relaxing it with the learned potential PET-OMat"}, "ground_state": {"method": "r²SCAN", "program": "dft", "energy_above_hull_meV_per_atom": 17, "magnetic_order": "none"}, "notes_on_the_results": {"notes": ["The Born charges, as means over directions and each element's atoms, are 3.98 for Sc, 3.72 for In, 3.77 for P and −1.90 for O. A line's dipole needn't follow from the mean Born charges, since their principal values run from 3.19 to 4.57 for P and from −3.05 to −1.03 for O."]}, "run_times": {"this_property": ["r²SCAN DFPT Γ-point phonons, permittivity and Born charges with their ground state (12 atoms, 4×4×4 k-mesh, further k-points of its own for the field's response): 19 s on 16 vCPUs (AMD EPYC)."]}}